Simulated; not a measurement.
{"formula": "Rb2SiAs2", "space_group": "Ibam", "property": "electronic permittivity and Born charges", "method": {"name": "HSE06 perturbation theory, with the ions held, on the structure from r²SCAN+rVV10", "program": "dft", "known_error": "In our tests of HSE06 on 19 crystals without moments, the electronic permittivity was typically 2% from the measured one, and at worst 35% too low."}, "notes": ["The indices and the reflectance, at normal incidence, hold well below the gap and above the vibrations, and the polarisability is by Clausius and Mossotti's relation. A single permittivity is a mean over directions, and the single index and the reflectance follow from the mean electronic permittivity. The principal indices are listed lowest first, and the birefringence is their spread.", "Tensors have x along a and y in the plane of a and b, and a Born tensor is that of the atom at its site's listed position, with a row for each direction of the field.", "The structure's stability wasn't tested in HSE06.", "The remaining notes are on the crystal's structure and ground state.", "The gap in r²SCAN+rVV10 is typically 20 to 30% too narrow, by our tests."], "caution": "Some of these results are doubtful; see the notes after them.", "values": {"electronic_permittivity": 5.37, "refractive_index": 2.32, "principal_refractive_indices": [2.126, 2.15, 2.639], "birefringence": 0.513, "reflectance_below_the_gap": 0.158, "electronic_polarisability_Å3_per_formula_unit": 22.4, "electronic_permittivity_tensor": [[4.52, 0, 0], [0, 4.62, 0], [0, 0, 6.96]], "born_charges_e": [{"site": "Rb", "mean": 1.21, "tensor": [[1.26, 0.31, 0], [0.21, 1.18, 0], [0, 0, 1.19]]}, {"site": "Si", "mean": 1.7, "tensor": [[0.5, 0, 0], [0, 0.68, 0], [0, 0, 3.9]]}, {"site": "As", "mean": -2.06, "tensor": [[-1.51, -0.44, 0], [-0.49, -1.52, 0], [0, 0, -3.14]]}]}, "structure": {"cell": {"a": 7.221, "b": 13.758, "c": 6.374}, "sites": [["Rb", "8j", 0.1618, 0.3549, 0], ["Si", "4a", 0, 0, 0.25], ["As", "8j", 0.162, 0.0966, 0]], "relaxed_in": "r²SCAN+rVV10", "starting_structure": "a calculated one from the Materials Project"}, "ground_state": {"method": "r²SCAN+rVV10", "program": "dft", "energy_above_hull_meV_per_atom": 0, "magnetic_order": "none"}, "notes_on_the_results": {"notes": ["Those differ slightly, which adds to the error of any difference between the runs, and can by itself fail a check.", "The field's k-mesh was a little too coarse. So HSE06's response is corrected by two thirds of the change that r²SCAN shows from that mesh to a converged one, since HSE06's electronic permittivity changed by about that share in our tests. Uncorrected, the mean electronic permittivity is 5.22.", "Where the gap without exact exchange is narrow or closed, as it is here, HSE06's electronic permittivity can be far off."]}, "run_times": {"this_property": ["HSE06 single point (10 atoms, 16 k-points): 9 s on 16 vCPUs (AMD EPYC).", "HSE06 DFPT permittivity and Born charges with their ground state (10 atoms, 16 k-points): 13 min on 16 vCPUs (AMD EPYC).", "r²SCAN DFPT permittivity and Born charges with their ground state (10 atoms, 16 k-points): 87 s on 4 vCPUs (AMD EPYC).", "r²SCAN DFPT permittivity and Born charges with their ground state (10 atoms, 48 k-points, further k-points of its own for the field's response): 40 s on 16 vCPUs (AMD EPYC).", "Together these used 3.7 vCPU-hours."]}}